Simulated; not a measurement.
{"formula": "Na2Al(OH)4Cl", "space_group": "P4/nmm", "property": "phonon spectrum", "method": {"name": "harmonic phonons by finite displacements in r²SCAN", "program": "The DFT code for the forces and phonopy 4.13 for the interpolation, with our own scripts for the force constants and sums", "known_error": "In our tests of r²SCAN on insulators without moments, the highest optical frequency at Γ, without any longitudinal shift, was typically 1.3% from the measured one (91 crystals) and the entropy at 298 K 1.2% (62), with nine in ten within about 6 and 4%, but one soft polar mode was 30% too low."}, "notes": ["The force constants are from frozen waves at 7 distinct wavevectors, on a superlattice that is at least 18 Å across.", "The LO–TO splitting is from Born charges and ε∞ found by perturbation theory with r²SCAN.", "The optical frequencies at Γ are without the shift of the longitudinal modes.", "The sums over the modes are given whether or not the crystal survives to each temperature, and leave out anharmonicity and thermal expansion.", "An instability between the calculated wavevectors could be missed, as could a weak one to a uniform strain.", "The Debye temperature is that of a Debye spectrum with the same mean frequency, and can lie far from the usual one, which rests on the sound waves.", "The dispersion's lines are in the reciprocal axes of the conventional cell, and run from Γ up to the wave that doubles the primitive cell. A point with * is interpolated, which is least sure for the lowest branches, and can make a real mode imaginary. At ζ = 0 the longitudinal modes have their shift for that direction.", "The remaining notes are on the crystal's structure and ground state.", "The gap in r²SCAN is typically 20 to 30% too narrow, by our tests."], "structure": {"origin_choice": 2, "cell": {"a": 7.509, "c": 4.999}, "sites": [["Na", "4d", 0, 0, 0], ["Al", "2b", 0.75, 0.25, 0.5], ["O", "8i", 0.25, 0.5641, 0.2836], ["H", "8i", 0.25, 0.0424, 0.3926], ["Cl", "2c", 0.25, 0.25, 0.7355]], "relaxed_in": "r²SCAN", "starting_structure": "a calculated one from the Materials Project"}, "values": {"has_imaginary_modes": false, "highest_frequency_cm-1": 3719, "optical_frequencies_at_gamma_cm-1": [97, 104, 104, 122, 122, 130, 131, 131, 133, 141, 143, 144, 149, 162, 162, 163, 163, 184, 184, 185, 195, 195, 223, 227, 227, 240, 246, 249, 280, 283, 284, 311, 311, 320, 327, 338, 338, 404, 459, 614, 614, 617, 625, 647, 647, 725, 732, 736, 736, 740, 757, 757, 790, 868, 869, 909, 909, 909, 909, 989, 1023, 3659, 3671, 3672, 3672, 3673, 3673, 3704, 3706], "highest_longitudinal_frequency_at_gamma_cm-1": 3719, "frequencies_at_zone_boundary_cm-1": {"X": [61, 61, 76, 76, 109, 109, 117, 117, 123, 123, 127, 127, 134, 134, 143, 143, 160, 160, 177, 177, 186, 186, 209, 209, 212, 212, 220, 220, 236, 236, 266, 266, 298, 298, 302, 302, 323, 323, 348, 348, 444, 444, 613, 613, 620, 620, 656, 656, 731, 731, 737, 737, 762, 762, 780, 780, 870, 870, 909, 909, 923, 923, 994, 994, 3662, 3662, 3672, 3672, 3683, 3683, 3706, 3706], "M": [75, 75, 78, 78, 105, 105, 112, 112, 127, 127, 134, 134, 134, 134, 153, 153, 153, 153, 173, 173, 185, 185, 191, 191, 215, 215, 235, 235, 236, 236, 273, 273, 294, 294, 297, 297, 304, 304, 369, 369, 455, 455, 590, 590, 620, 620, 676, 676, 712, 712, 731, 731, 759, 759, 801, 801, 868, 868, 914, 914, 931, 931, 981, 981, 3663, 3663, 3669, 3669, 3686, 3686, 3706, 3706], "Z": [81, 81, 84, 99, 99, 102, 103, 103, 106, 118, 118, 123, 135, 135, 135, 161, 161, 164, 164, 164, 182, 182, 188, 188, 197, 213, 216, 219, 225, 238, 238, 243, 292, 324, 324, 329, 329, 331, 350, 355, 407, 457, 611, 611, 616, 629, 650, 650, 731, 733, 737, 737, 753, 755, 755, 787, 861, 869, 907, 907, 908, 908, 999, 1048, 3660, 3668, 3672, 3672, 3672, 3672, 3710, 3715], "A": [89, 89, 94, 94, 112, 112, 112, 112, 114, 114, 124, 124, 127, 127, 135, 135, 148, 148, 159, 159, 178, 178, 180, 180, 197, 197, 230, 230, 259, 259, 260, 260, 290, 290, 310, 310, 339, 339, 354, 354, 455, 455, 592, 592, 620, 620, 667, 667, 711, 711, 743, 743, 745, 745, 787, 787, 866, 866, 910, 910, 935, 935, 996, 996, 3663, 3663, 3669, 3669, 3679, 3679, 3712, 3712], "R": [99, 99, 99, 99, 104, 104, 107, 107, 111, 111, 113, 113, 139, 139, 141, 141, 143, 143, 158, 158, 178, 178, 200, 200, 207, 207, 217, 217, 222, 222, 273, 273, 293, 293, 324, 324, 331, 331, 349, 349, 445, 445, 612, 612, 620, 620, 651, 651, 731, 731, 735, 735, 746, 746, 780, 780, 866, 866, 908, 908, 922, 922, 1011, 1011, 3662, 3662, 3671, 3671, 3675, 3675, 3712, 3712]}, "dispersion_cm-1": {"(ζ, 0, 0)": {"ζ = 0": [0, 0, 0, 97, 104, 104, 122, 130, 131, 131, 133, 141, 142, 143, 144, 149, 162, 162, 163, 165, 184, 184, 185, 195, 197, 223, 227, 240, 242, 246, 249, 280, 283, 284, 311, 311, 320, 327, 338, 363, 404, 459, 614, 617, 625, 647, 647, 658, 725, 732, 736, 740, 757, 757, 775, 790, 868, 869, 909, 909, 909, 909, 989, 1023, 3659, 3671, 3672, 3673, 3673, 3687, 3704, 3706], "ζ = 1/4*": [32, 39, 55, 85, 107, 111, 113, 121, 128, 129, 130, 137, 140, 143, 144, 146, 154, 168, 170, 172, 176, 193, 194, 195, 203, 223, 227, 231, 239, 240, 254, 279, 284, 290, 311, 314, 315, 332, 332, 360, 419, 457, 612, 617, 623, 632, 650, 658, 727, 735, 737, 737, 759, 766, 769, 788, 869, 869, 909, 909, 915, 917, 987, 1013, 3660, 3666, 3672, 3673, 3677, 3686, 3704, 3706], "ζ = 1/2": [61, 61, 76, 76, 109, 109, 117, 117, 123, 123, 127, 127, 134, 134, 143, 143, 160, 160, 177, 177, 186, 186, 209, 209, 212, 212, 220, 220, 236, 236, 266, 266, 298, 298, 302, 302, 323, 323, 348, 348, 444, 444, 613, 613, 620, 620, 656, 656, 731, 731, 737, 737, 762, 762, 780, 780, 870, 870, 909, 909, 923, 923, 994, 994, 3662, 3662, 3672, 3672, 3683, 3683, 3706, 3706]}, "(ζ, ζ, 0)": {"ζ = 0": [0, 0, 0, 97, 104, 104, 122, 130, 131, 131, 133, 141, 142, 143, 144, 149, 162, 162, 163, 165, 184, 184, 185, 195, 197, 223, 227, 240, 242, 246, 249, 280, 283, 284, 311, 311, 320, 327, 338, 363, 404, 459, 614, 617, 625, 647, 647, 658, 725, 732, 736, 740, 757, 757, 775, 790, 868, 869, 909, 909, 909, 909, 989, 1023, 3659, 3671, 3672, 3673, 3673, 3687, 3704, 3706], "ζ = 1/4*": [41, 54, 77, 91, 92, 104, 116, 119, 121, 129, 133, 134, 140, 144, 147, 152, 154, 156, 172, 173, 174, 183, 199, 208, 212, 220, 221, 224, 236, 242, 259, 278, 286, 294, 306, 308, 312, 320, 345, 366, 430, 457, 604, 617, 618, 622, 656, 667, 721, 730, 734, 740, 746, 764, 782, 798, 868, 868, 911, 912, 919, 921, 985, 1004, 3660, 3665, 3670, 3671, 3681, 3687, 3704, 3707], "ζ = 1/2": [75, 75, 78, 78, 105, 105, 112, 112, 127, 127, 134, 134, 134, 134, 153, 153, 153, 153, 173, 173, 185, 185, 191, 191, 215, 215, 235, 235, 236, 236, 273, 273, 294, 294, 297, 297, 304, 304, 369, 369, 455, 455, 590, 590, 620, 620, 676, 676, 712, 712, 731, 731, 759, 759, 801, 801, 868, 868, 914, 914, 931, 931, 981, 981, 3663, 3663, 3669, 3669, 3686, 3686, 3706, 3706]}, "(0, 0, ζ)": {"ζ = 0": [0, 0, 0, 97, 104, 104, 122, 122, 130, 131, 131, 133, 141, 143, 149, 162, 162, 163, 163, 174, 184, 184, 185, 195, 195, 223, 227, 227, 240, 249, 271, 280, 283, 284, 311, 311, 320, 335, 338, 338, 404, 459, 614, 614, 617, 625, 647, 647, 725, 732, 736, 736, 756, 757, 757, 790, 868, 869, 909, 909, 909, 909, 989, 1064, 3659, 3671, 3672, 3672, 3673, 3673, 3704, 3719], "ζ = 1/4*": [55, 55, 84, 101, 102, 106, 106, 119, 119, 120, 120, 123, 128, 136, 136, 150, 165, 165, 165, 171, 179, 179, 181, 210, 210, 217, 225, 225, 228, 240, 241, 257, 288, 317, 317, 317, 335, 335, 340, 344, 406, 458, 613, 613, 617, 627, 648, 648, 730, 731, 736, 736, 754, 756, 756, 789, 864, 868, 908, 908, 909, 909, 995, 1057, 3659, 3670, 3671, 3671, 3673, 3673, 3707, 3717], "ζ = 1/2": [81, 81, 84, 99, 99, 102, 103, 103, 106, 118, 118, 123, 135, 135, 135, 161, 161, 164, 164, 164, 182, 182, 188, 188, 197, 213, 216, 219, 225, 238, 238, 243, 292, 324, 324, 329, 329, 331, 350, 355, 407, 457, 611, 611, 616, 629, 650, 650, 731, 733, 737, 737, 753, 755, 755, 787, 861, 869, 907, 907, 908, 908, 999, 1048, 3660, 3668, 3672, 3672, 3672, 3672, 3710, 3715]}}, "density_of_states": {"bin_width_cm-1": 200, "percent_of_modes": [33, 22, 3, 19, 10, 1, 0, 0, 0, 0, 0, 0, 0, 0, 0, 0, 0, 0, 11]}, "mean_frequency_cm-1": 766, "mean_frequency_by_element_cm-1": {"Na": 171, "Al": 462, "O": 415, "H": 1648, "Cl": 129}, "debye_temperature_of_the_mean_frequency_K": 1469, "widest_gap_cm-1": 2595, "branch_groups": [{"branches": 40, "range_cm-1": [0, 369], "kinetic_energy_percent": {"O": 43, "Na": 30, "Cl": 15}}, {"branches": 2, "range_cm-1": [404, 459], "kinetic_energy_percent": {"H": 86, "O": 14}}, {"branches": 6, "range_cm-1": [590, 676], "kinetic_energy_percent": {"H": 58, "O": 40}}, {"branches": 8, "range_cm-1": [711, 801], "kinetic_energy_percent": {"O": 39, "H": 31, "Al": 30}}, {"branches": 2, "range_cm-1": [861, 870], "kinetic_energy_percent": {"H": 85}}, {"branches": 4, "range_cm-1": [907, 935], "kinetic_energy_percent": {"H": 89}}, {"branches": 2, "range_cm-1": [981, 1064], "kinetic_energy_percent": {"H": 90}}, {"branches": 6, "range_cm-1": [3659, 3687], "kinetic_energy_percent": {"H": 94}}, {"branches": 2, "range_cm-1": [3704, 3719], "kinetic_energy_percent": {"H": 94}}], "zero_point_energy_meV_per_atom": 142.4, "vibrational_free_energy_meV_per_atom": {"50 K": 142, "100 K": 141, "200 K": 131, "298 K": 116, "600 K": 37, "1000 K": -114}, "vibrational_entropy_J_per_K_mol_atoms": {"50 K": 1.3, "100 K": 5.1, "200 K": 12.4, "298 K": 18.2, "600 K": 30.9, "1000 K": 41.6}, "isochoric_heat_capacity_J_per_K_mol_atoms": {"50 K": 3.2, "100 K": 8.0, "200 K": 13.0, "298 K": 16.0, "600 K": 20.0, "1000 K": 21.7}, "isochoric_specific_heat_at_298_K_J_per_g_K": 1.09, "mean_on_site_force_constant_N_per_m": {"Na": 46, "Al": 477, "O": 409, "H": 276, "Cl": 40}, "rms_displacement_along_one_axis_at_298_K_Å": {"Na": 0.136, "Al": 0.102, "O": 0.123, "H": 0.187, "Cl": 0.132}, "rms_displacement_along_one_axis_at_0_K_Å": {"Na": 0.071, "Al": 0.052, "O": 0.068, "H": 0.147, "Cl": 0.064}, "rms_displacement_by_axis_at_298_K_Å": {"Na": {"c": 0.132, "perpendicular to c": 0.139}, "Al": {"c": 0.1, "perpendicular to c": 0.104}, "O": {"c": 0.121, "perpendicular to c": 0.125}, "H": {"c": 0.189, "perpendicular to c": 0.186}, "Cl": {"c": 0.126, "perpendicular to c": 0.135}}}, "ground_state": {"method": "r²SCAN", "program": "dft", "energy_above_hull_meV_per_atom": 6, "magnetic_order": "none"}, "notes_on_the_results": {"notes": ["The zone's boundary is listed only where a wave doubles the cell. The softest mode there has 31% of its kinetic energy on O, 28% on Na, 27% on Cl and 12% on Al, and moves the atoms mostly perpendicular to c."]}, "run_times": {"this_property": ["r²SCAN single point (24 atoms, 64 k-points): 14 s on 4 vCPUs (AMD EPYC).", "r²SCAN single point, 74 runs: from 7 s (24 atoms, 64 k-points) to 29 s (96 atoms, 16 k-points) on 16 vCPUs (AMD EPYC), summing to 19 min.", "r²SCAN DFPT permittivity and Born charges with their ground state (24 atoms, 45 k-points, further k-points of its own for the field's response): 9 s on 16 vCPUs (AMD EPYC).", "phonopy, phonon spectrum and thermal properties from given force constants (24 atoms): 3 s on 4 vCPUs (AMD EPYC).", "phonopy, phonon density of states from given force constants (24 atoms): 2 s on 4 vCPUs (AMD EPYC).", "phonopy, phonon dispersion from given force constants (24 atoms): 2 s on 4 vCPUs (AMD EPYC).", "Together these used 5.2 vCPU-hours."]}}